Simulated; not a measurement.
{"formula": "FeB4O7", "space_group": "P2_1/m", "property": "lattice thermal conductivity", "of": {"temperature_K": 300}, "method": {"name": "the phonons' Boltzmann equation with three-phonon, four-phonon and isotope scattering but none by spins, and wave-like tunnelling between branches, on forces from r²SCAN+U", "program": "The DFT code, phono3py 4.13 and FourPhonon 1.3, with our own scripts for the force constants", "known_error": "In our test of r²SCAN near 300 K on 44 crystals that are bonded in three dimensions, it lay typically 13% above single crystals' measured values and 50% above polycrystals', and one in ten was off by a factor of 2. None of those was a metal or a magnet, or held hydrogen."}, "notes": ["Those differ slightly, which adds to the error of any difference between the runs, and can by itself fail a check.", "The crystal is taken as perfectly ordered, and any mixing of its elements on one kind of site, as in a solid solution, would usually lower the conductivity, and greatly if their masses differ widely.", "The conductivity is a mean over directions, for the perfect lattice as it is at 0 K, whether or not that survives to this temperature.", "The force constants were fitted to the forces in 36 randomly displaced supercells, with Born charges found by perturbation theory with PBEsol+U, on the crystal as relaxed in that, with a U of 3.5 eV on Fe.", "The strongest bonds set the cubic forces' share, which says little of a loosely held atom.", "The carriers' medians are weighted by the heat that each mode carries, and that of the free path needn't be the product of the other two. These medians follow whichever modes still carry the heat, so more scattering can raise them.", "Branches are counted from the lowest at each wavevector.", "The phonons' mesh has 245 wavevectors, and a listed mode's share of the heat is that of all its equivalent wavevectors together. The modes nearest Γ also stand for the longer waves that the mesh misses, so their shares, and those of the lowest frequencies, depend on the mesh.", "Tunnelling between branches is in the conductivity, and is left out of the shares of the heat and of the medians.", "The grains' walls are taken to scatter every phonon. The values by axis within one grain have the bulk crystal's tunnelling.", "An element's sites are numbered in the order in which the structure lists them.", "The heat capacity and the diffusivity too are the vibrations' alone.", "Wavevectors q are in the reciprocal axes of the conventional cell.", "The remaining notes are on the crystal's structure and ground state.", "In our tests on oxides, the gap in r²SCAN with a U missed measured ones by 0.5 eV on average, and was about as often too wide as too narrow.", "r²SCAN+U can choose the wrong magnetic order, or give one to a crystal that really has none.", "With a U, an order of the d orbitals can distort a crystal far more than it really does."], "values": {"conductivity_W_per_m_K": 11, "conductivity_by_axis_W_per_m_K": {"a": 10, "b": 13, "c": 9.6}, "principal_conductivities_W_per_m_K": [9.4, 10, 13], "isotopically_pure_conductivity_W_per_m_K": 11, "conductivity_in_100_nm_grains_W_per_m_K": 7.7, "conductivity_by_axis_within_one_100_nm_grain_W_per_m_K": {"a": 6.9, "b": 9.3, "c": 7.1}, "frequency_below_which_heat_is_carried_in_100_nm_grains_cm-1": {"50%": 165, "90%": 543}, "percent_of_heat_by_the_lowest_three_branches_in_100_nm_grains": 50, "lattice_thermal_diffusivity_mm2_per_s": 4.0, "isochoric_heat_capacity_MJ_per_m3_K": 2.74, "heat_carriers": {"median_free_path_nm": 28, "median_speed_km_per_s": 4.9, "median_lifetime_ps": 5.9, "percent_of_heat_capacity_that_carries_half_the_heat": 0.99}, "frequency_below_which_heat_is_carried_cm-1": {"50%": 115, "90%": 469}, "percent_of_heat_by_frequency_cm-1": {"0 to 100": 40, "100 to 200": 30, "200 to 300": 11, "300 to 400": 6, "400 to 500": 4, "500 to 600": 4, "over 600": 5}, "percent_of_heat_by_branch": {"1": 14, "2": 29, "3": 20, "4": 2, "5": 1, "6": 2, "7 to 72": 32}, "modes_that_carry_the_most_heat": [{"branch": 3, "at": "q = (0, 1/7, 0)", "equivalent_wavevectors": 2, "frequency_cm-1": 96, "speed_km_per_s": 9.8, "lifetime_ps": 15, "percent_of_heat": 4.5}, {"branch": 2, "at": "q = (1/7, 0, 0)", "equivalent_wavevectors": 2, "frequency_cm-1": 51, "speed_km_per_s": 5.8, "lifetime_ps": 44, "percent_of_heat": 4.2}, {"branch": 2, "at": "q = (1/7, 1/7, 0)", "equivalent_wavevectors": 4, "frequency_cm-1": 74, "speed_km_per_s": 5.5, "lifetime_ps": 23, "percent_of_heat": 3.8}, {"branch": 3, "at": "q = (1/7, 0, 0)", "equivalent_wavevectors": 2, "frequency_cm-1": 80, "speed_km_per_s": 9.1, "lifetime_ps": 15, "percent_of_heat": 3.5}, {"branch": 2, "at": "q = (0, 1/7, 0)", "equivalent_wavevectors": 2, "frequency_cm-1": 59, "speed_km_per_s": 6.1, "lifetime_ps": 25, "percent_of_heat": 2.9}, {"branch": 3, "at": "q = (1/7, 0, −1/5)", "equivalent_wavevectors": 2, "frequency_cm-1": 111, "speed_km_per_s": 9.0, "lifetime_ps": 9.2, "percent_of_heat": 2.7}, {"branch": 2, "at": "q = (1/7, 1/7, −1/5)", "equivalent_wavevectors": 4, "frequency_cm-1": 87, "speed_km_per_s": 5.6, "lifetime_ps": 15, "percent_of_heat": 2.6}, {"branch": 2, "at": "q = (0, 1/7, 1/5)", "equivalent_wavevectors": 4, "frequency_cm-1": 88, "speed_km_per_s": 5.3, "lifetime_ps": 13, "percent_of_heat": 2.1}], "heat_capacity_weighted_anharmonic_linewidth_percent_of_frequency": 1.1, "cubic_forces_at_classical_thermal_displacements_percent_of_harmonic": 10, "four_phonon_percent_of_heat_carrying_phonons_scattering": 6, "tunnelling_percent_of_conductivity": 6}, "structure": {"cell": {"a": 6.322, "b": 5.188, "c": 6.362, "beta": 117.66}, "sites": [["Fe", "2e", 0.2276, 0.25, 0.2258], ["B", "2e", 0.6847, 0.25, 0.9213], ["B", "2e", 0.9188, 0.25, 0.6817], ["B", "4f", 0.296, 0.5002, 0.7056], ["O", "2e", 0.1922, 0.25, 0.756], ["O", "2e", 0.7569, 0.25, 0.1924], ["O", "2e", 0.913, 0.25, 0.9104], ["O", "4f", 0.1913, 0.5228, 0.452], ["O", "4f", 0.4488, 0.5233, 0.1874]], "relaxed_in": "r²SCAN+U (U = 2.5 eV on Fe)", "starting_structure": "a calculated one from the Materials Project"}, "ground_state": {"method": "r²SCAN+U", "program": "dft", "energy_above_hull_meV_per_atom": 7, "magnetic_order": "antiferromagnetic"}, "notes_on_the_results": {"notes": ["The direction of the lowest principal value lies 9° from the normal to a and b.", "The forces are those of the antiferromagnetic state that was calculated, at 0 K. Its spins or orbitals then have less symmetry than the crystal, so the fit averages the force constants over their domains, and misses the harmonic forces by 1.3%. Heat that the spins carry is left out, and so is their scattering of phonons. That scattering would lower the lattice's part, above all where the spins are disordered. In our test at 300 K, MnF₂, MnO and MnTe, and NiO and Fe₂O₃ with a U, came out at 0.7 to 1.4 times their measured conductivities, but Cr₂O₃ at 3.4 times.", "The conductivity would be 7% higher without four-phonon scattering, and 1% lower in the relaxation-time approximation.", "Our own correction for the longest sound waves, which phono3py's mesh samples poorly, gives 16% of the conductivity.", "Tunnelling isn't calculated again for the mean values without four-phonon scattering, with one isotope of each element and in grains, but is held at 0.61 W/(m K).", "By the fitted force constants, the lowest optical mode at Γ is 143 cm⁻¹, with 97% of its kinetic energy on Fe; and the lowest mode of the waves that double the cell, at q = (0, 0, 1/2), is 107 cm⁻¹, with 64% of its kinetic energy on Fe, 25% on O (11% on O4) and 11% on B.", "A separate calculation of its harmonic spectrum, by frozen waves, found no imaginary mode at its own wavevectors.", "The remaining notes are on the crystal's structure and ground state.", "The crystal's structure is within 0.1 Å of space group Cmcm.", "The crystal's relaxation began in space group Cmcm with 24 atoms in the primitive cell, and didn't keep that symmetry."]}, "run_times": {"this_property": ["Drawing of randomly displaced supercells: 4 s on 4 vCPUs (Intel Xeon).", "r²SCAN+U single point, 32 runs (spin-polarised): from 77 s (144 atoms, 4 k-points) to 17 min (240 atoms, 6 k-points) on 16 vCPUs (AMD EPYC), summing to 2.5 h.", "r²SCAN+U single point, with its SCF unconverged, 8 runs (spin-polarised): from 8.2 min (144 atoms, 4 k-points) to 40 min (240 atoms, 4 k-points) on 16 vCPUs, summing to 2.4 h.", "r²SCAN+U single point, 8 runs (spin-polarised): from 40 min (144 atoms, 4 k-points) to 1.8 h (240 atoms, 2 k-points) on 32 vCPUs, summing to 10 h.", "PBEsol+U single point, 2 runs (48 atoms, 32 k-points, spin-polarised): 16 to 29 s each on 16 vCPUs (AMD EPYC).", "PBEsol+U search for the lowest filling of the orbitals (48 atoms, 12 k-points, spin-polarised, light settings): 2.0 min on 4 vCPUs (AMD EPYC).", "PBEsol+U relaxation, 2 runs (48 atoms, spin-polarised): 35 s (32 k-points, 8 steps) and 44 s (108 k-points, 2 steps) on 16 vCPUs (AMD EPYC).", "PBEsol+U single point with band energies, 2 runs (48 atoms, 108 k-points, spin-polarised): 34 s (bands at 29 k-points) and 81 s (bands at 133 k-points) on 16 vCPUs (AMD EPYC).", "PBEsol+U DFPT permittivity and Born charges with their ground state (48 atoms, 32 k-points, spin-polarised): 10 min on 16 vCPUs (AMD EPYC).", "phono3py and FourPhonon, phonon Boltzmann transport with three-phonon scattering and randomly sampled four-phonon processes, after a fit of force constants to given forces (24 atoms, 245 three-phonon q-points): 7.2 min on 16 vCPUs (AMD EPYC).", "Together these used 405 vCPU-hours."]}}